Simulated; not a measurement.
{"formula": "Y4NiIr3", "space_group": "Pmmm", "property": "orbital make-up of the electronic states", "method": {"name": "r²SCAN, with Löwdin's projections of the states", "program": "our DFT code", "known_error": "In our tests on 61 crystals, our DFT code and VASP agreed within 0.05 eV on a centre and 1 point on a share nine times in ten, but another choice of orbitals often changes a share by 10 to 60% of itself, and typically moves a centre by 0.1 eV, or by 0.3 for an early metal's d and 0.7 for a metal's p."}, "notes": ["Our DFT code projects the states on free atoms' orbitals, made orthogonal by Löwdin's method, and our own script averages over energy, so counts and shares are approximate.", "A shell's centre is the mean energy of the middle 80% of its filled states, over all its element's atoms, and its marks are the means around their 10% and 90% points. Its count includes its share of the bonds, so a formally empty shell has one too.", "Energies are from the Fermi level, and states are counted down to −12 eV, or −17 for Y 4d. A shell may have gaps between its marks, so its centre is a mean and needn't be a level. Weight in a distant band can pull a mark far out, and the centre too.", "Densities of states are of both spins, and are converged to about 5%, except beside narrow peaks and in dips. Those at the Fermi level are averaged over about 0.1 eV, so beside a steep edge they take in its tail.", "The rest of the states lies in shells that aren't named, such as most elements' outer s, or in no orbital, as between the atoms. Most metals' empty p shells aren't projected on, so their neighbours' counts and shares take in part of that weight.", "The d shell of Y is wide enough to take in part of the neighbours' states, so its weight in the filled states and at the Fermi level can be too high.", "These states are calculated without spin–orbit coupling, which would split Ir 5d."], "structure": {"cell": {"a": 3.349, "b": 4.859, "c": 9.715}, "sites": [["Y", "1a", 0, 0, 0], ["Y", "1c", 0, 0, 0.5], ["Y", "2r", 0, 0.5, 0.249], ["Ni", "1f", 0.5, 0.5, 0], ["Ir", "1h", 0.5, 0.5, 0.5], ["Ir", "2s", 0.5, 0, 0.2479]], "relaxed_in": "r²SCAN", "starting_structure": "a calculated one from the Alexandria database"}, "values": {"filled_shells": {"Y 4d": {"electrons_per_atom": 2.1, "centre_eV": -2.69, "lower_mark_eV": -4.3, "upper_mark_eV": -0.9}, "Ni 3d": {"electrons_per_atom": 8.9, "centre_eV": -1.64, "lower_mark_eV": -2.4, "upper_mark_eV": -0.9}, "Ir 5d": {"electrons_per_atom": 8.1, "centre_eV": -2.56, "lower_mark_eV": -3.7, "upper_mark_eV": -1.4}}, "states_at_the_fermi_level_per_eV_per_atom": 0.42, "mean_states_per_eV_per_atom_in_ranges_from_the_fermi_level": {"−1.5 to 0 eV": 0.71, "−0.3 to 0 eV": 0.43, "0 to 0.3 eV": 0.45, "0 to 1.5 eV": 0.58}, "shares_at_the_fermi_level_percent": {"Y 4d": 34, "Ir 5d": 28, "Ni 3d": 18, "the rest": 19}, "states_at_the_fermi_level_per_eV_per_atom_of_its_element": {"Y 4d": 0.28, "Ni 3d": 0.61, "Ir 5d": 0.32}}, "ground_state": {"method": "r²SCAN", "program": "our DFT code", "energy_above_hull_meV_per_atom": 40, "magnetic_order": "none"}, "notes_on_the_results": {"notes": ["Within 1.5 eV of the Fermi level the density of states, per eV and atom and averaged over about 0.1 eV, is highest (2.22) at the lower end of that range. Within 1.5 eV of the Fermi level it is lowest (0.40) at −0.55 eV."]}, "run_times": {"this_property": ["Our DFT code, r²SCAN single point with density of states (8 atoms, 308 k-points, 1,960-point k-mesh for the density of states): 19 s on 16 vCPUs (AMD EPYC)."]}}